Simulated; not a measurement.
{"formula": "HfPdGa", "space_group": "P-62c", "property": "surface energy and work function", "of": {"face": "(0 0 0 1)", "terminations": ["half a plane of Pd, with 3 Ga at 0.22 Å beneath it as cut", "half a plane of Pd, with Hf3Pd at 1.51 Å beneath it as cut"]}, "method": {"name": "r²SCAN on a slab", "program": "dft", "known_error": "In our r²SCAN tests, work functions were 0.2 eV too low on average and up to 0.7 (37 faces of 16 crystals), and five elements' mean surface energies within 21% of measurement; compounds' are untested."}, "notes": ["The surface stress is rough: in our test on one face of a metal, it went from 0.8 to 1.9 N/m with the mesh and the thickness.", "The cut leaves half of one plane on each side, and a face that ends in a whole plane can have very different values.", "The cut breaks 20.3 Hf–Ga (2.95 to 3.13 Å), 13.5 Hf–Pd (2.77 to 2.84 Å), 10.2 Pd–Ga (2.59 to 2.66 Å), 6.8 Hf–Hf (3.47 Å) and 1.1 Pd–Pd (3.02 Å) bonds per nm², for the two new faces together.", "The slab's two sides differ, so its energy and stress are their means, and any pair of numbers is in the order of the terminations.", "The slab is bare and stoichiometric. A learned potential (PET-OMat) chose its cut and starting positions, from which r²SCAN relaxed it, with its middle held. A reconstruction may have been missed, and no other thickness was tried.", "The values leave out spin–orbit coupling."], "structure": {"cell": {"a": 7.152, "c": 6.922}, "sites": [["Hf", "6h", 0.0216, 0.409, 0.25], ["Pd", "2b", 0, 0, 0.25], ["Pd", "4f", "1/3", "2/3", 0.5318], ["Ga", "6g", 0.7314, 0, 0]], "relaxed_in": "r²SCAN", "starting_structure": "a measured one from the Crystallography Open Database", "slab": {"atoms": 72, "thickness_A": 13.8, "surface_cell": {"a": 7.15, "b": 12.39, "gamma": 90.0}}}, "values": {"mean_surface_energy_J_per_m2": 2.07, "work_function_eV": [4.55, 3.89], "mean_tensile_surface_stress_averaged_over_directions_N_per_m": 1.0, "outer_atoms_move_out_from_slab_middle_A": [{"Pd": -0.2}, {"Pd": -0.14}]}, "ground_state": {"method": "r²SCAN", "program": "dft", "energy_above_hull_meV_per_atom": 5, "magnetic_order": "none"}, "notes_on_the_results": {"notes": ["Another cut of this face gives 2.02 J/m², as the mean of its two sides.", "The remaining notes are on the crystal's structure and ground state.", "The crystal lies 5 meV per atom above another structure of this formula, one built by analogy with a form of HfPdGe, in space group P2_1/m."]}, "run_times": {"this_property": ["The learned potential PET-OMat, first guess at the structure, which DFT may not use (18 atoms): 11 s on 4 vCPUs (AMD EPYC).", "The learned potential PET-OMat, screening and relaxations of candidate slabs, 3 runs (at most 112 atoms): from 78 s (1 face) to 3.5 min (12 faces) on 16 vCPUs (AMD EPYC), summing to 7.3 min.", "r²SCAN relaxation in a fixed cell, 6 runs (cell with vacuum): from 1.9 min (36 atoms, 36 k-points, 6 steps) to 7.1 min (72 atoms, 18 k-points, 6 steps) on 16 vCPUs (AMD EPYC), summing to 29 min.", "r²SCAN single point, 11 runs: from 30 s (18 atoms, 640 k-points) to 8.1 min (90 atoms, 30 k-points, cell with vacuum) on 16 vCPUs (AMD EPYC), summing to 38 min.", "Together these used 20 vCPU-hours.", "These runs were for 6 cuts of its faces together."]}}